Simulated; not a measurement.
{"formula": "Zr3CoZn", "space_group": "C2/m", "property": "plasma frequency and Fermi velocity", "method": {"name": "r²SCAN", "program": "The DFT code and BoltzTraP2 26.3.1", "known_error": "In our tests on 28 metals, its plasma frequencies missed the measured ones by 13% in the median and were mostly too high, most of all in the magnets Fe and FeSn, at 1.7 and 2.6 times the measured."}, "notes": ["BoltzTraP2 interpolated the bands from 2257 irreducible k-points. The sums over the Fermi surface are at 300 K, without spin–orbit coupling. The plasma frequency is Drude's, unscreened. All electrons are taken to have one mean free path λ, which isn't calculated. Correlations that make electrons heavier are left out.", "The remaining notes are on the crystal's structure and ground state.", "r²SCAN puts the magnetic metals Cr, Fe and Co too low in energy beside many of their compounds, so one that has been made can seem unstable, most of all where that element is among its competing phases."], "values": {"plasma_frequency_eV": 2.48, "rms_fermi_velocity_1e5_m_per_s": 2.06, "resistivity_times_mean_free_path_1e-16_ohm_m2": 17.9, "lowest_plasma_frequency_eV": 1.99, "highest_plasma_frequency_eV": 2.97, "resistivity_times_mean_free_path_along_best_axis_1e-16_ohm_m2": 12.8, "resistivity_times_mean_free_path_along_worst_axis_1e-16_ohm_m2": 27.3}, "structure": {"cell": {"a": 9.187, "b": 6.009, "c": 7.662, "beta": 115.5}, "sites": [["Zr", "4i", 0.0217, 0, 0.2316], ["Zr", "4i", 0.2964, 0, 0.6818], ["Zr", "4i", 0.3071, 0, 0.1193], ["Co", "4g", 0, 0.2971, 0], ["Zn", "4h", 0, 0.2962, 0.5]], "relaxed_in": "r²SCAN", "starting_structure": "a calculated one from the Alexandria database"}, "ground_state": {"method": "r²SCAN", "program": "dft", "energy_above_hull_meV_per_atom": 114, "magnetic_order": "none"}, "notes_on_the_results": {"notes": ["The plasma frequency is 2.97 eV along b, 2.37 at 7° from the normal to the ab plane and 1.99 at 7° from a, with a root mean square of 2.48. On their own k-mesh, these sums have 1.06 states per eV and atom at the Fermi level.", "The resistivity times λ is 12.8 × 10⁻¹⁶ Ω m² along b, 18.9 at 11° from c and 27.3 at 11° from the normal to the bc plane, with a harmonic mean of 17.9."]}, "run_times": {"this_property": ["r²SCAN single point with band energies, 8 runs (10 atoms, 245 k-points): from 8 s (bands at 115 k-points) to 38 s (bands at 1,128 k-points) on 16 vCPUs, summing to 2.7 min.", "BoltzTraP2, band interpolation and Boltzmann transport, 4 runs (10 atoms, 8 bands): from 3 s (115 irreducible k-points) to 22 s (2,257 irreducible k-points) on 4 vCPUs (Intel Xeon), summing to 33 s.", "Together these used 46 vCPU-minutes."]}}